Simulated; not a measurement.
{"formula": "GaAl7N8", "space_group": "Cm", "property": "a dopant's or impurity's charge states, levels and formation energy", "of": {"defect": "interstitial Na"}, "series": ["Guests between the atoms in GaAl7N8 (Cm)", "Na between the atoms in different crystals"], "results": {"r²SCAN": {"method": {"name": "r²SCAN supercell at one k-point, searched from several starting structures in PBEsol, corrected for its size, and set against HSE06's band edges, with the energies of the states that are stable or nearly so from a larger supercell of 128 atoms", "program": "VASP 6.6.1 for the supercells and the alignment of the band edges, and our DFT code for the host's permittivities, gap in HSE06 and competing phases, with our own scripts for the search, the relaxations and the size correction", "known_error": "As it's run here, against 10 measured levels of interstitials (all in Si or Ge), this method was 0.08 eV off on average, or 7% of the gap (18% at worst), where guessing mid-gap is 27% off. Any that it didn't find in the gap (2) count as at its edge. That passed our mark. The tests of the method as it's run here weren't blind: the calculation, and our rules for which values count, were refined after results on those cases had been seen, though nothing was fitted to them. Formation energies were checked only for 8 interstitial 3d metals in Si, and were 0.43 eV (16%) from measured ones on average, and mostly too low.", "formation_energies": "They are VASP's, all raised by 0.03 eV, which is our DFT code's difference from it on single points at a charge of +1, each with its own elements. That is because VASP's PAW files here are lighter."}, "values": {"host_band_gap_in_HSE06_eV": 5.23, "stable_charges": [1], "further_charges_may_be_stable": true, "transition_levels": [], "formation_energy_with_fermi_level_at_valence_band_top_eV": {"+1": 1.9}, "formation_energy_with_fermi_level_in_mid_gap_eV": 4.51, "growth_for_these_energies": {"favours_the_defect": "most", "chemical_potentials_from_elements_at_0_K_eV": {"Na": -0.15}, "in_equilibrium_with": ["N₂ gas at 1000 K and 1 bar", "solid Na₇Ga₁₃", "solid GaN from the Materials Project"]}}, "bader_charges": {"method": "Bader's partition of r²SCAN's density in our DFT code, on VASP's structures and spins, in units of e. They are usually much smaller than formal charges.", "by_the_cell's_charge": {"+1": {"guest": 0.76, "nearest_neighbours": [{"element": "Ga", "count": 1, "mean_charge": 1.61, "in_the_perfect_crystal": 1.65}, {"element": "Al", "count": 5, "mean_charge": 2.49, "in_the_perfect_crystal": 2.5}, {"element": "N", "count": 6, "mean_charge": -2.37, "in_the_perfect_crystal": -2.39}]}, "−1": {"guest": 0.77, "nearest_neighbours": [{"element": "Ga", "count": 1, "mean_charge": 0.46, "in_the_perfect_crystal": 1.65}, {"element": "Al", "count": 5, "mean_charge": 2.49, "in_the_perfect_crystal": 2.5}, {"element": "N", "count": 6, "mean_charge": -2.44, "in_the_perfect_crystal": -2.4}]}}}, "second_code": {"method": "Our DFT code repeated the stable states in r²SCAN as single points on VASP's structures and spins, with its own PAW files and its own energies of the elements. It then searched each for a lower electronic state, with the spin free and the atoms held. The structures, the band edges, any change in a larger supercell and any hydrogen-like estimate are taken from the first calculation, so those aren't checked.", "formation_energy_from_the_elements_in_mid_gap": {"VASP_eV": 4.33, "dft_eV": 4.36, "difference_as_percent": 0.7}, "search_by_charge": {"+1": "It found no state more than 0.05 eV lower.", "−1": "It found no state more than 0.05 eV lower."}}}, "HSE06": {"method": {"name": "HSE06 supercell at one k-point, with the atoms relaxed from where r²SCAN left them after a search in PBEsol, and corrected for its size, with r²SCAN's changes of energy in a larger supercell of 128 atoms", "program": "Our DFT code, after the semilocal runs in VASP 6.6.1, with our own scripts for the search, the relaxations and the size correction", "known_error": "As it's run here, against 9 measured levels of interstitials (all in Si or Ge), this method was 0.13 eV off on average, or 12% of the gap (28% at worst), where guessing mid-gap is 26% off. Any that it didn't find in the gap (2) count as at its edge. That missed our pass mark, since it lacked over a fifth of the levels. It gave no value for 1 more. The tests of the method as it's run here weren't blind: the calculation, and our rules for which values count, were refined after results on those cases had been seen, though nothing was fitted to them."}, "values": {"host_band_gap_eV": 5.23, "stable_charges": [1], "further_charges_may_be_stable": true, "transition_levels": []}}, "DD-RSH-CAM": {"method": {"name": "DD-RSH-CAM supercell at one k-point, with the atoms relaxed from where r²SCAN left them after a search in PBEsol, and corrected for its size, with r²SCAN's changes of energy in a larger supercell of 128 atoms", "program": "Our DFT code, after the semilocal runs in VASP 6.6.1, with our own scripts for the search, the relaxations and the size correction", "known_error": "As it's run here, against 9 measured levels of interstitials (all in Si or Ge), this method was 0.23 eV off on average, or 20% of the gap (54% at worst), and mostly too high, where guessing mid-gap is 26% off. Any that it didn't find in the gap (2) count as at its edge. That missed our pass mark, since it lacked over a fifth of the levels. It gave no value for 1 more. The tests of the method as it's run here weren't blind: the calculation, and our rules for which values count, were refined after results on those cases had been seen, though nothing was fitted to them."}, "values": {"host_band_gap_eV": 5.99, "stable_charges": [1], "further_charges_may_be_stable": true, "transition_levels": []}}}, "agreement": "The functionals r²SCAN, HSE06 and DD-RSH-CAM agree that this defect can turn positive (a donor level), and that it is stable at a charge of +1. A level counts here however deep it is, and needn't dope the crystal. Further charges may be stable in each. These results aren't independent: the hybrids start from r²SCAN's structures and spins, or from each other's, and try no other charge, and r²SCAN takes HSE06's band edges.", "formation_energy_from_the_elements_in_mid_gap": {"about": "The guest comes from its element at 0 K, and any atom that it replaces returns to its own, so no compound limits their chemical potentials. The Fermi level is in the middle of HSE06's gap, and each method has its own lowest charge there. The elements have r²SCAN's structures and magnetic orders in each method, but for weak moments and moves worth under 0.05 eV, and any change that r²SCAN found in a larger supercell is added in each. Unless it's noted otherwise, the r²SCAN and rev-vdW-DF2 values are VASP's, shifted by our DFT code's difference from it on single points in r²SCAN. The HSE06 value comes from the same code and supercells as its levels, with no dispersion forces. The rev-vdW-DF2 value comes from single points in VASP on r²SCAN's structures and spins, at each charge within 0.5 eV of the lowest in r²SCAN. HSE06's and rev-vdW-DF2's formation energies haven't been checked against measurements.", "r²SCAN": {"program": "VASP, shifted towards our DFT code", "charge": 1, "energy_eV": 4.36}, "HSE06": {"program": "our DFT code", "charge": 1, "energy_eV": 4.52, "by_charge_with_fermi_level_at_valence_band_top_eV": {"+1": 1.9}}, "rev-vdW-DF2": {"program": "VASP, shifted towards our DFT code", "charge": 1, "energy_eV": 4.51}, "agreement": {"on_the_sign": "they agree", "spread_eV": 0.16, "spread_as_percent_of_the_mean_size": 4}}, "explaining_quantities": {"about": "These are for the first supercell, and the charges that came out stable, except those whose energy is only an estimate. Each functional relaxes from the last one's structure, and stops once it's predicted to gain under 8 meV more (16 in r²SCAN, after its first step), so distances may be a few hundredths of an Å off its own minimum, or still the last one's. One k-point can split bonds that should be equal, by as much as 6% for a soft centre in a narrow gap, and so a splitting of that size doesn't show a real distortion. A guest's move off its site may be false too. Orbitals are Kohn–Sham ones at the supercell's one k-point, which misses the band edges, and count from that functional's own valence-band top with no correction for the cell's charge, so they aren't transition levels. The nearest atoms needn't all be bonded.", "host_band_edges_on_r²SCAN's_structure_with_the_mean_potentials_aligned": {"r²SCAN": {"valence_band_top_eV": 0.0, "conduction_band_bottom_eV": 4.48}, "HSE06": {"valence_band_top_eV": -0.63, "conduction_band_bottom_eV": 4.59}}, "host_static_permittivity_in_r²SCAN_principal_values": [8.0, 8.0, 9.3], "r²SCAN": {"moments_and_shares": "within VASP's atomic spheres", "by_charge": {"+1": {"nearest_atoms_Å": {"N": [2.1, 2.11, 2.12, 2.29, 2.3, 2.32], "Al": [2.19, 2.2, 2.21, 2.51, 2.52], "Ga": [2.5]}, "largest_move_of_a_host_atom_Å": 0.2, "the_cell's_moment_μB": 0, "highest_filled_orbital": {"eV": -0.2, "percent_on_the_guest": 0}, "lowest_empty_orbital": {"eV": 5.26, "percent_on_the_guest": 0}}, "-1": {"is_settled": false, "nearest_atoms_Å": {"N": [2.21, 2.23, 2.23, 2.32, 2.32, 2.59], "Ga": [2.25], "Al": [2.33, 2.33, 2.49, 2.49, 2.69]}, "largest_move_of_a_host_atom_Å": 0.77, "the_cell's_moment_μB": 0, "highest_filled_orbital": {"eV": 2.84, "percent_on_the_guest": 0}, "lowest_empty_orbital": {"eV": 5.32, "percent_on_the_guest": 0}}}}, "HSE06": {"moments_and_shares": "Hirshfeld's and Voronoi's, in our DFT code", "by_charge": {"+1": {"nearest_atoms_Å": {"N": [2.1, 2.1, 2.11, 2.29, 2.3, 2.32], "Al": [2.21, 2.21, 2.21, 2.51, 2.51], "Ga": [2.5]}, "largest_move_of_a_host_atom_Å": 0.21, "the_cell's_moment_μB": 0, "highest_filled_orbital": {"eV": -0.2, "percent_on_the_guest": 0}, "lowest_empty_orbital": {"eV": 6.04, "percent_on_the_guest": 0}}, "-1": {"is_settled": false, "nearest_atoms_Å": {"N": [2.21, 2.23, 2.23, 2.32, 2.32, 2.6], "Ga": [2.24], "Al": [2.34, 2.34, 2.48, 2.48, 2.69]}, "largest_move_of_a_host_atom_Å": 0.79, "the_cell's_moment_μB": 0, "highest_filled_orbital": {"eV": 3.03, "percent_on_the_guest": 2}, "lowest_empty_orbital": {"eV": 6.06, "percent_on_the_guest": 1}}}}, "DD-RSH-CAM": {"moments_and_shares": "Hirshfeld's and Voronoi's, in our DFT code", "by_charge": {"+1": {"nearest_atoms_Å": {"N": [2.09, 2.1, 2.11, 2.29, 2.3, 2.32], "Al": [2.2, 2.21, 2.21, 2.51, 2.51], "Ga": [2.5]}, "largest_move_of_a_host_atom_Å": 0.21, "the_cell's_moment_μB": 0, "highest_filled_orbital": {"eV": -0.21, "percent_on_the_guest": 0}, "lowest_empty_orbital": {"eV": 6.89, "percent_on_the_guest": 0}}, "-1": {"is_settled": false, "nearest_atoms_Å": {"N": [2.21, 2.22, 2.22, 2.32, 2.32, 2.6], "Ga": [2.24], "Al": [2.34, 2.34, 2.48, 2.48, 2.68]}, "largest_move_of_a_host_atom_Å": 0.79, "the_cell's_moment_μB": 0, "highest_filled_orbital": {"eV": 3.3, "percent_on_the_guest": 2}, "lowest_empty_orbital": {"eV": 7.02, "percent_on_the_guest": 1}}}}}, "structure": {"host": {"relaxed_in": "r²SCAN", "relaxed_by": "our DFT code", "cell": {"a": 10.019, "b": 6.231, "c": 7.364, "beta": 132.87}, "sites": [["Ga", "2a", 0, 0, 0], ["Al", "2a", 0.0854, 0, 0.6667], ["Al", "2a", 0.5012, 0, 0.0005], ["Al", "2a", 0.5827, 0, 0.666], ["Al", "4b", 0.2511, 0.2502, 0.5008], ["Al", "4b", 0.3348, 0.2494, 0.1681], ["N", "2a", 0.3109, 0, 0.0007], ["N", "2a", 0.3929, 0, 0.6667], ["N", "2a", 0.8052, 0, 1], ["N", "2a", 0.8928, 0, 0.6602], ["N", "4b", 0.0613, 0.2506, 0.5008], ["N", "4b", 0.1471, 0.2548, 0.1709]], "starting_structure": "an ordered model of a disordered alloy, made by putting other elements into a structure from the Materials Project or the Crystallography Open Database and relaxing it with the learned potential PET-OMat"}, "defect_in_r²SCAN": {"supercell_vectors_Å": [[-5.009, -6.231, -5.396], [5.009, -6.231, 5.396], [-5.01, -6.231, 5.398]], "the_16_nearest_atoms_from_the_guest_by_charge_Å": {"+1": [["N", -1.0, 1.57, -0.97], ["N", -1.01, -0.05, 1.85], ["N", -1.03, -1.6, -0.93], ["Al", 1.0, 1.68, -1.0], ["Al", 0.98, -0.02, 1.97], ["Al", 0.97, -1.72, -0.99], ["N", 1.42, -1.57, 0.89], ["N", 1.48, 1.53, 0.89], ["N", 1.48, -0.02, -1.79], ["Ga", -1.69, 1.6, 0.92], ["Al", -1.68, -1.63, 0.92], ["Al", -1.68, -0.01, -1.88], ["Al", 0.88, 3.1, 1.79], ["Al", 0.88, -0.02, -3.6], ["Al", 0.88, -3.14, 1.79], ["N", -1.01, -3.12, 1.81]], "-1, not settled": [["N", -1.79, 0.0, -1.3], ["N", -0.96, 1.57, 1.25], ["N", -0.96, -1.58, 1.25], ["Ga", 1.06, 0.0, -1.99], ["N", 1.6, 1.59, -0.52], ["N", 1.6, -1.59, -0.52], ["Al", 1.03, 1.66, 1.28], ["Al", 1.03, -1.66, 1.28], ["Al", -1.78, -1.66, -0.52], ["Al", -1.78, 1.66, -0.52], ["N", 1.49, 0.0, 2.12], ["Al", -1.59, 0.0, 2.17], ["Al", -1.48, 0.0, -3.14], ["Al", 0.94, 3.06, -1.45], ["Al", 0.94, -3.06, -1.45], ["N", -0.98, 3.1, -1.44]]}}}, "notes": {"on all the methods": ["Charges from +1 to −3 were calculated, in a supercell of 64 atoms whose images lie 9.6 Å apart. There, at one mean-value k-point, away from Γ, VASP relaxed 95 defect structures with PBEsol, and then, with r²SCAN, the best at each charge that the defect held. A relaxation stops, often at its first step in the second functional, once it is predicted to gain under 4 meV more in the first or 8 meV in the second (16 after its first step), and that gain is counted. One that runs out of steps may have up to 50 meV left. The size correction (after Kumagai and Oba) uses a static permittivity of 8.0 to 9.3 by axis. Of the structures in PBEsol, 40 began from random places, at charges of +1, 0, −1 and −2, and three of these came to no usable end. Where PBEsol left other forms near the best there, the lowest few were relaxed in r²SCAN too. That stage found no clearly lower state that is counted.", "At a charge of −1 the defect has more electrons than its kind usually holds. The extra electrons may be trapped on the host's atoms beside it, and no run shows whether they would be lower if trapped far away.", "Only its likeliest places and some random ones were calculated, so a lower one may have been missed.", "A guest that takes a host atom's site, and leaves that atom between the others, can count as this defect too, but the search often misses such forms. The values aren't compared with those of the two as separate defects, which may cost less.", "Only the nearest neighbours are listed, so longer bonds may be left out.", "Every value leaves out spin–orbit coupling, which in r²SCAN hardly changes the host's gap.", "The host was relaxed with its symmetry kept. On a coarser k-mesh that both codes took, VASP's gap with the supercell's PAW files differs from our DFT code's in HSE06 by −0.008 eV (−0.2%), and in DD-RSH-CAM by −0.045 eV (−0.7%). The conduction-band bottom is set by our DFT code's gap, so depths below it from VASP's cells would change by as much against VASP's own.", "DD-RSH-CAM's share of exact exchange comes from the electronic permittivity in r²SCAN, and wasn't made self-consistent. Fitted to the screening in the random-phase approximation on r²SCAN's bands, its inverse range is 1.44 Å⁻¹.", "The search can still miss a lower structure. In 91 settled defects of a random sample, twelve further random starting structures at each charge that they held lowered the least energy at some Fermi level by over 0.1 eV in 11, in r²SCAN's first supercell. The median of those falls was 0.4 eV (17% of the gap), and the largest 1.9 eV. Counting unstable charges too, 27 of 424 states fell by over 0.1 eV. This record's values include no such further random structures.", "To scale any error here, 0.1 eV is 1.9% of this crystal's gap in HSE06. The tests and other runs of ours that the methods' notes cite mostly used earlier builds of the programs."], "on r²SCAN": ["Aligned by the mean electrostatic potential, HSE06's valence-band top lies 0.63 eV below r²SCAN's, and its conduction-band bottom 0.11 eV above r²SCAN's, whose gap is 4.48 eV with the supercell's settings. Unless it is said below, a deep level stays put while those edges move, so its depth changes by that edge's shift.", "With r²SCAN, VASP also relaxed the states that are stable or nearly so in a larger supercell, of 128 atoms whose images lie 11.8 Å apart, and corrected them likewise. That changed their energies by −0.02 eV at +1, +0.06 eV at 0, +0.01 eV at 0 with the electron trapped and +0.19 eV at −1. The results include those changes, while the structures and the relaxation that follows a capture are the first cell's. Any other charge takes the change of the nearest one that was repeated without a trapped carrier. Counting from the valence-band top, the first cell alone gave (+1/−1) at 4.77 eV. Not all of that is settled. A still larger cell might move (+1/−1) by up to as much again, either way.", "At a charge of +1, it has 6 N at 2.10 to 2.32 Å, 5 Al at 2.19 to 2.52 Å and 1 Ga at 2.50 Å. At a charge of −1, it has 6 N at 2.21 to 2.59 Å, 1 Ga at 2.25 Å and 5 Al at 2.33 to 2.69 Å, and one N atom has moved 0.8 Å off its site.", "These energies put the crystal 2 meV per atom above its competing phases of other formulas, which is within the functional's error, so it is taken as level with them, which narrows the chemical potentials' range or fixes them. From its element at 0 K, whatever else that would form, it costs 0.16 eV less.", "The following capture's numbers are only for information, and aren't settled, since the energy of one of its two charges isn't. At a charge of 0 the defect can capture a hole from the valence-band top, which frees 5.02 eV. The atoms then move, by 2.3 amu^½ Å in mass-weighted distance, and give 1.37 eV to phonons, so the emission peaks at 3.65 eV. Of that relaxation, 0.23 eV is the correction for the cell's size, mostly for the ions' polarisation beyond it. The motion and its forces are only those within the cell. By the forces that set off that motion, the phonons' mean energy is 67 meV, and so the Huang–Rhys factor is 20. That makes the band 0.71 eV wide at half its height in the cold, and 0.77 eV at 300 K. The two states' parabolas cross 2.4 eV up, which is the classical barrier to capture without light. Any error in HSE06's gap passes into these energies. This capture is at the level (+1/0), 5.02 eV above the valence-band top and 0.21 eV below the conduction-band bottom. That isn't among the levels above, since the state at a charge of 0 misses being stable by 0.14 eV where it comes nearest. In that state the electron traps itself. 34% of its orbital is on one Ga, with 43% in all on three N nearby. The Ga's 4 bonds to N, of 1.91 to 2.01 Å, lengthen by between 0.05 and 0.16 Å. The Ga moves 0.18 Å relative to those neighbours.", "A charge more negative than 0 would be unusual for this defect, and isn't counted. Whether a charge more negative than +1 is stable isn't known, since that turns on an energy that this method can't give.", "These numbers aren't settled, and are only for information. With the Fermi level at the valence-band top, the formation energy came out at 6.92 eV at a charge of 0, 11.65 eV at −1, 17.37 eV at −2 and 23.40 eV at −3. Counted from the valence-band top, the runs put the level (+1/−1) at 4.87 eV.", "N₂ is taken as no richer than at 1000 K and 1 bar, and all else is at 0 K.", "HSE06 often makes so wide a gap too narrow, by a few tenths of an eV or, in the widest, by over 2 eV, so levels may lie further from one edge or both than is given, and one just inside the true gap may be missed. The edges' error also passes into the formation energies of charged states, and of those with a shallow or localised carrier.", "The chemical potentials rest on energies at 0 K in r²SCAN, by our DFT code, of the elements, the host and any competing phases, each relaxed within its symmetry and searched for lower magnetic states in small cells. Those phases were picked from lists of known and predicted crystals by earlier calculations and learned potentials' estimates, so one may have been missed. Unmeasured cells that seem to be only the host with a little of the guest weren't counted."], "on HSE06": ["Our DFT code then relaxed the perfect cell and six of the defect's structures in HSE06, on the same lattice. The perfect cell's atoms moved by up to 0.01 Å, which gained 0.01 eV, and the defect's structures were given the same moves beforehand. The valence-band top and the gap of 5.23 eV are HSE06's by our DFT code for the crystal's own cell, whose atoms were relaxed likewise, but on a k-mesh and with its symmetry kept. That hardly changed the gap.", "The study in r²SCAN has these doubts. A charge more negative than 0 would be unusual for this defect, and isn't counted. Whether a charge more negative than +1 is stable isn't known, since that turns on an energy that this method can't give. The hybrid started only from its structures, so a level beside a charge of −1 isn't settled here either.", "At each structure's end our DFT code searched for a lower electronic state, with the net spin free. The atoms were held in that search, so it can miss a state that is lower only once they have moved. For the states that count it found none more than 0.03 eV lower.", "With r²SCAN, VASP also relaxed the states that are stable or nearly so in a larger supercell, of 128 atoms whose images lie 11.8 Å apart, and corrected them likewise. That changed their energies by −0.02 eV at +1, +0.01 eV at 0 and +0.19 eV at −1. HSE06 wasn't run in that cell, and its energies at those charges are given the same changes. A still larger cell might move a level by up to as much again, either way. Any other charge takes the change of the nearest one that was repeated without a trapped carrier. Where its own electron is spread and not trapped, that state takes the change of the one without it.", "As the Fermi level rises through the gap, the defect's charge seems to go from +1 to −1. (+1/−1) isn't settled, and came out 4.84 eV above the valence-band top and 0.39 eV below the conduction-band bottom. It takes more than one electron at once (negative U), and there the charge 0 lies 0.33 eV higher by a hydrogen-like estimate.", "Counting from the valence-band top, the study from r²SCAN's energies, in the same gap, has (+1/−1) at 4.87 eV. Not all of that study's levels are settled.", "At a charge of +1, it has 6 N at 2.10 to 2.32 Å, 5 Al at 2.21 to 2.51 Å and 1 Ga at 2.50 Å. At a charge of −1, it has 6 N at 2.21 to 2.60 Å, 1 Ga at 2.24 Å and 5 Al at 2.34 to 2.69 Å, and one N atom has moved 0.8 Å off its site.", "The defect's own relaxation in HSE06 gained 0.02 eV at +1, 0.07 eV at 0, 0.02 eV at −1, 0.02 eV at −2 and 0.03 eV at −3.", "HSE06 often makes so wide a gap too narrow, by a few tenths of an eV or, in the widest, by over 2 eV, so levels may lie further from one edge or both than is given, and one just inside the true gap may be missed."], "on DD-RSH-CAM": ["Our DFT code then relaxed the perfect cell and seven of the defect's structures in DD-RSH-CAM, on the same lattice. The perfect cell's atoms moved by up to 0.01 Å, which gained 0.00 eV, and the defect's structures were given the same moves beforehand. The valence-band top and the gap of 5.99 eV are DD-RSH-CAM's by our DFT code for the crystal's own cell, whose atoms were relaxed likewise, but on a k-mesh and with its symmetry kept. That hardly changed the gap. DD-RSH-CAM's share of exact exchange falls from 100% at short range to 23% at long range, which is the inverse of the crystal's electronic permittivity, and is half way between at 0.3 Å.", "The study in r²SCAN has these doubts. A charge more negative than 0 would be unusual for this defect, and isn't counted. Whether a charge more negative than +1 is stable isn't known, since that turns on an energy that this method can't give. The hybrid started only from its structures, so a level beside a charge of −1 isn't settled here either.", "At each structure's end our DFT code searched for a lower electronic state, with the net spin free. The atoms were held in that search, so it can miss a state that is lower only once they have moved. For the states that count it found none more than 0.03 eV lower.", "With r²SCAN, VASP also relaxed the states that are stable or nearly so in a larger supercell, of 128 atoms whose images lie 11.8 Å apart, and corrected them likewise. That changed their energies by −0.02 eV at +1, +0.01 eV at 0 and +0.19 eV at −1. DD-RSH-CAM wasn't run in that cell, and its energies at those charges are given the same changes. A still larger cell might move a level by up to as much again, either way. Any other charge takes the change of the nearest one that was repeated without a trapped carrier. Where its own electron is spread and not trapped, that state takes the change of the one without it.", "As the Fermi level rises through the gap, the defect's charge seems to go from +1 to −1. (+1/−1) isn't settled, and came out 5.50 eV above the valence-band top and 0.49 eV below the conduction-band bottom. It takes more than one electron at once (negative U), and there the charge 0 lies 0.37 eV higher.", "Counting from the valence-band top, the study from r²SCAN's energies, in HSE06's gap of 5.2 eV, has (+1/−1) at 4.87 eV. That puts (+1/−1) 0.35 eV below HSE06's conduction-band bottom. Not all of that study's levels are settled.", "At a charge of +1, it has 6 N at 2.09 to 2.32 Å, 5 Al at 2.20 to 2.51 Å and 1 Ga at 2.50 Å. At a charge of −1, it has 6 N at 2.21 to 2.60 Å, 1 Ga at 2.24 Å and 5 Al at 2.34 to 2.68 Å, and one N atom has moved 0.8 Å off its site.", "The defect's own relaxation in DD-RSH-CAM gained 0.01 eV at +1, 0.08 eV at 0, 0.02 eV at −1, 0.03 eV at −2 and 0.04 eV at −3.", "The following capture's numbers are only for information, and aren't settled, since one of its two states isn't counted as stable. At a charge of −1 the defect can capture a hole from the valence-band top, which frees 5.13 eV. The atoms then move, by 2.8 amu^½ Å in mass-weighted distance, and give 1.15 eV to phonons, so the emission peaks at 3.98 eV. Of that relaxation, 0.22 eV is the correction for the cell's size, mostly for the ions' polarisation beyond it. The motion and its forces are only those within the cell. By the forces that set off that motion, the phonons' mean energy is 65 meV, and so the Huang–Rhys factor is 18. That makes the band 0.64 eV wide at half its height in the cold, and 0.70 eV at 300 K. The two states' parabolas cross 3.4 eV up, which is the classical barrier to capture without light. Any error in DD-RSH-CAM's gap passes into these energies. This capture is at the level (0/−1), 5.13 eV above the valence-band top and 0.85 eV below the conduction-band bottom. That isn't among the levels above, since the state at a charge of 0 misses being stable by 0.37 eV where it comes nearest. In that state, with one unpaired electron and 33% of the atoms' spin on one Ga, it has 6 N at 2.17 to 2.56 Å, 1 Ga at 2.25 Å and 5 Al at 2.32 to 2.63 Å."]}, "run_times": ["HSE06 single point, with a search for lower states, in our DFT code (64 atoms): 151 s on 8 vCPUs (Intel Xeon).", "HSE06 relaxation, with a search for lower states, in our DFT code, 7 runs (64 to 65 atoms): 97 to 1,329 s each on 8 vCPUs (AMD EPYC, Intel Xeon).", "HSE06 band edges of the host in our DFT code (16 atoms): 16 s on 16 vCPUs (AMD EPYC).", "HSE06 relaxation of the host's own cell in our DFT code (16 atoms): 155 s on 8 vCPUs (Intel Xeon).", "HSE06 band edges of the host in our DFT code (16 atoms): 84 s on 8 vCPUs (Intel Xeon).", "DD-RSH-CAM single point, with a search for lower states, in our DFT code, 2 runs (64 to 65 atoms): 236 to 387 s each on 8 vCPUs (Intel Xeon).", "DD-RSH-CAM relaxation, with a search for lower states, in our DFT code, 8 runs (64 to 65 atoms): 179 to 905 s each on 8 vCPUs (AMD EPYC, Intel Xeon).", "DD-RSH-CAM band edges of the host in our DFT code (16 atoms): 28 s on 16 vCPUs (AMD EPYC).", "DD-RSH-CAM relaxation of the host's own cell in our DFT code (16 atoms): 94 s on 8 vCPUs (AMD EPYC).", "DD-RSH-CAM band edges of the host in our DFT code (16 atoms): 79 s on 8 vCPUs (AMD EPYC).", "HSE06 single point of a reference in our DFT code (1 atoms): 16 s on 8 vCPUs (AMD EPYC).", "r²SCAN single point, with a search for lower states, in our DFT code, 3 runs (64 to 65 atoms): 30 to 47 s each on 8 vCPUs (AMD EPYC, Intel Xeon).", "r²SCAN single point of a reference in our DFT code (1 atoms): 2 s on 8 vCPUs (AMD EPYC)."]}